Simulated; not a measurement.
{"formula": "NiAg2Zn5", "space_group": "I4/mmm", "property": "Bader charges", "method": {"name": "r²SCAN, with Bader's analysis of the density", "program": "our DFT code", "known_error": "In our tests on over 100 crystals, our DFT code's and VASP's mean charges of an element differed by 0.01 e in the median, and by about 0.3 e at most, in perchlorates, where our DFT code's match a calculation with all the electrons."}, "notes": ["Sites are numbered by element in the order of the structure's list, and are given only where an element's atoms differ by 0.05 e or more.", "A Bader charge is not an oxidation state: in a salt it's usually smaller, and in an alloy it also counts how the atoms share the space.", "Our own script averages the atoms' charges, and gives any maximum of the density on a bond between two like atoms of a non-metal or metalloid to those atoms.", "Electrons between the atoms, as in an electride, count as an atom's unless the density has a maximum there."], "values": {"mean_charges_e": {"Ni": -0.32, "Ag": -0.22, "Zn": 0.15}, "charges_of_unlike_sites_e": {"Zn1": 0.05, "Zn2": 0.18}, "mean_basin_volumes_Å3": {"Ni": 13.4, "Ag": 17.2, "Zn": 13.0}}, "structure": {"cell": {"a": 3.967, "c": 14.323}, "sites": [["Ni", "2a", 0, 0, 0], ["Ag", "4e", 0, 0, 0.2448], ["Zn", "2b", 0, 0, 0.5], ["Zn", "8g", 0, 0.5, 0.1132]], "relaxed_in": "r²SCAN", "starting_structure": "a calculated one from the Alexandria database"}, "ground_state": {"method": "r²SCAN", "program": "our DFT code", "energy_above_hull_meV_per_atom": 47, "magnetic_order": "none"}, "run_times": {"this_property": ["Our DFT code, r²SCAN single point with Bader charges (8 atoms, 800 k-points): 25 s on 4 vCPUs (AMD EPYC)."]}}